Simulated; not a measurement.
{"formula": "NaPtIrO6", "space_group": "P-31c", "property": "magnetic ordering temperature, exchange couplings and magnons", "method": {"name": "r²SCAN linear response, with a classical Monte Carlo", "program": "The DFT code and UppASD 6.0.2"}, "notes": ["These values belong to the calculated collinear order, which may well not be the real one, and another order would have others.", "The spins are turned slightly, with all the electrons free to relax, and the energy is mapped on E = −Σ J e·e over pairs of unit vectors, so a positive J favours parallel spins.", "The Curie–Weiss temperature is much rougher than an ordering temperature, and can have the wrong sign where couplings compete.", "A coupling's neighbours are the number of such pairs that an atom of its first site has, on average.", "The values leave out spin–orbit coupling.", "The remaining notes are on the crystal's structure and ground state.", "Without a U, r²SCAN can turn an insulating oxide or halide with moments into a metal.", "The magnetic orders were compared without spin–orbit coupling, which is strong on Ir, and can change which is lowest.", "r²SCAN can give a metal moments that are too large, or that the real one lacks, and can choose the wrong order."], "caution": "Some of these results are doubtful; see the notes after them.", "values": {"neel_temperature_K": 68, "mean_field_temperature_K": 82, "curie_weiss_temperature_K": 66, "model_keeps_the_order": true, "magnon_bandwidth_meV": 31, "fastest_magnon_speed_km_per_s": 6.1, "slowest_magnon_speed_km_per_s": 1.7, "mean_spins_with_what_they_induce_μB": {"Ir": 1.98}, "chief_couplings": [{"pair": "Ir–Ir", "distance_Å": 5.22, "neighbours": 2, "spins": "parallel", "J_meV": 4.7}, {"pair": "Ir–Ir", "distance_Å": 5.22, "neighbours": 4, "spins": "parallel", "J_meV": 0.06}, {"pair": "Ir–Ir", "distance_Å": 5.78, "neighbours": 2, "spins": "opposed", "J_meV": -0.85}, {"pair": "Ir–Ir", "distance_Å": 5.78, "neighbours": 4, "spins": "opposed", "J_meV": -0.55}, {"pair": "Ir–Ir", "distance_Å": 7.79, "neighbours": 6, "spins": "opposed", "J_meV": 0.25}, {"pair": "Ir–Ir", "distance_Å": 9.05, "neighbours": 6, "spins": "parallel", "J_meV": 1.12}, {"pair": "Ir–Ir", "distance_Å": 10.45, "neighbours": 2, "spins": "parallel", "J_meV": 0.66}, {"pair": "Ir–Ir", "distance_Å": 10.45, "neighbours": 4, "spins": "parallel", "J_meV": 0.3}]}, "structure": {"cell": {"a": 5.225, "c": 9.866}, "sites": [["Na", "2b", 0, 0, 0], ["Pt", "2c", "1/3", "2/3", 0.25], ["Ir", "2d", "2/3", "1/3", 0.25], ["O", "12i", 0.0083, 0.379, 0.6446]], "relaxed_in": "r²SCAN", "starting_structure": "a calculated one from the Alexandria database"}, "ground_state": {"method": "r²SCAN", "program": "dft", "energy_above_hull_meV_per_atom": 66, "magnetic_order": "antiferromagnetic", "kind_of_order_is_decided_in_this_method": false}, "notes_on_the_results": {"notes": ["An oxide or a halide without a gap is often a false metal, whose couplings can be far from the real crystal's.", "In this calculation it is a metal. The moment on O (0.19 μB) counts as induced, and not as a spin. Induced moments are by Hirshfeld's partitioning.", "All of one atom's couplings add up to: Ir +21.3 meV. In such a sum each counts as positive where it favours this order. The model fades them out between 12 and 24 Å, and each sum is of the faded ones, though the chief couplings are given whole. Pairs that the crystal's symmetry relates have different couplings in this order, which no Heisenberg model on a rigid lattice would give. The couplings are therefore averaged for all but the magnons, and then add up to: Ir +21.3 meV. In the model, parallel spins lie 2.1 meV per spin above this order, with the structure held.", "In the model this order is stable against every small turn, so no spiral, canting or other order lies lower.", "The magnons are from linear spin-wave theory without anisotropy. The higher magnons would be broadened by the electrons' spin flips.", "The response is on a k-mesh of 405 points, with a smearing of 0.1 eV.", "A metal's distant couplings converge slowly. In our test on 142 metals of up to 16 atoms, by the force theorem, a k-mesh 1.5 times as fine, with the couplings faded out by 36 Å, changed the mean-field temperature by a median 1%. It changed those stiffnesses and magnon speeds that we would give as values by a median 3%, and one in ten by over 14%, and it reversed the order's stability against small turns in 9 of the metals.", "The remaining notes are on the crystal's structure and ground state.", "The magnetic order is undecided, since the lowest states are too close to rank with confidence.", "A distortion to a lower symmetry shifts atoms by up to 0.02 Å, which is averaged out in the structure that is given."]}, "run_times": {"this_property": ["r²SCAN single point (18 atoms, 60 k-points, spin-polarised, light settings): 12 s on 4 vCPUs (AMD EPYC).", "r²SCAN single point with exchange couplings (18 atoms, 405 k-points, spin-polarised): 9.8 min on 16 vCPUs (Intel Xeon).", "UppASD, classical Heisenberg Monte Carlo temperature scan with the model's ground state and spin waves (2 spins and 478 couplings per cell, supercells of some thousands of spins): 5.6 min on 2 vCPUs (AMD EPYC).", "Together these used 2.8 vCPU-hours."]}}